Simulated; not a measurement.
{"formula": "BaLaAuSeS2", "space_group": "Cmcm", "property": "point defect", "of": {"defect": "Zr on La's site"}, "method": {"name": "HSE06 supercell at one k-point, with the atoms held where r²SCAN+rVV10 left them after a search in PBEsol, and corrected for its size", "program": "VASP 6.6.1, with our DFT code for the band gap and the permittivities, and pydefect 0.10.1 for the correction"}, "notes": ["Charges from +1 to −1 were calculated, in a supercell of 60 atoms whose images lie 10.9 Å apart. There, at one mean-value k-point, away from Γ, VASP relaxed eleven defect structures with PBEsol, and then, with r²SCAN+rVV10, the best at each charge that the defect held. A relaxation stops, often at its first step in the second functional, once it is predicted to gain under 4 meV more in the first or 8 meV in the second, and that gain is counted. One that runs out of steps may have up to 50 meV left. The size correction (after Kumagai and Oba) uses a static permittivity of 12.2 to 19.1 by axis.", "Only the nearest neighbours are listed, so longer bonds may be left out.", "The remaining notes are on the crystal's structure and ground state.", "The gap in r²SCAN+rVV10 is typically 20 to 30% too narrow, by our tests."], "caution": "Some of these results are doubtful; see the notes after them.", "values": {"host_band_gap_eV": 2.43, "stable_charges": [1, 0], "further_charges_may_be_stable": true, "transition_levels": [{"charges": "+1/0", "above_valence_band_eV": 1.91, "below_conduction_band_eV": 0.52}]}, "structure": {"cell": {"a": 4.231, "b": 13.939, "c": 10.941}, "sites": [["Ba", "4c", 0, 0.2414, 0.25], ["La", "4a", 0, 0, 0], ["Au", "4c", 0, 0.5334, 0.25], ["Se", "4c", 0, 0.9139, 0.25], ["S", "8f", 0, 0.3636, 0.5637]], "relaxed_in": "r²SCAN+rVV10", "starting_structure": "a calculated one from the Open Quantum Materials Database"}, "ground_state": {"method": "r²SCAN+rVV10", "program": "our DFT code", "energy_above_hull_meV_per_atom": 44, "magnetic_order": "none"}, "notes_on_the_results": {"notes": ["VASP then ran HSE06 on four of the defect's structures and on the perfect cell, with the atoms held. Those are the states that were stable in r²SCAN or might become so, with any other spin that lay lowest in PBEsol but that neither of the two could hold, and the hybrid hasn't tested any other charge. The valence-band top is the perfect cell's highest level, moved by r²SCAN's step from its k-point to the true top, and the gap of 2.4 eV is HSE06's by our DFT code. These values leave out spin–orbit coupling, which narrows the ground state's gap by 0.02 eV.", "As the Fermi level rises through the gap, the defect's charge goes from +1 to 0. (+1/0) lies 1.91 eV above the valence-band top and 0.52 eV below the conduction-band bottom. No negative state was found to be stable in the gap (but no starting structure put a second electron into the first one's distortion).", "Counting from the valence-band top, the study from r²SCAN+rVV10's energies, in the same gap, has (+1/0) at 1.76 eV. That study's energy at a charge of 0 isn't plain r²SCAN's, whose self-interaction tends to spread a carrier. The trapped electron's energy is taken from its orbital, as calculated in the same structure without that carrier.", "At a charge of +1, it has 4 S at 2.62 Å, 2 Se at 2.80 Å and 4 Au at 3.49 to 3.53 Å, where La had 4 S at 2.93 Å, 2 Se at 2.99 Å and 4 Au at 3.49 Å. At a charge of 0, with one unpaired electron and 90% of the atoms' spin on one Zr, it has 4 S at 2.73 Å, 2 Se at 2.82 Å and 4 Au at 3.51 to 3.55 Å, where La had 4 S at 2.93 Å, 2 Se at 2.99 Å and 4 Au at 3.49 Å.", "With self-interaction taken out, the study in r²SCAN traps an electron 0.67 eV from the conduction-band bottom, at a charge of 0. Methods can differ by half an eV or more on such a carrier, even on one structure.", "Where Zr has a partly filled d or f shell, its levels are less sure, since its structures and spins come from semilocal functionals, and a hybrid too can misplace such a shell. Much of the conduction-band bottom lies on La, whose 4f levels r²SCAN+rVV10 misplaces, so the defect's levels are less sure than usual.", "HSE06 often makes so wide a gap too narrow, by a few tenths of an eV or, in the widest, by over 2 eV, so levels may lie further from one edge or both than is given, and one just inside the true gap may be missed."], "on_the_method": {"known_error": "Twenty donors' levels were 0.13 eV from measured ones on average, but the eight deeper than 0.1 eV were 0.3 off and the worst 1.2."}}, "run_times": {"this_property": ["Our DFT code, r²SCAN single point, 2 runs (12 atoms): 14 s (48 k-points) and 22 s (144 k-points) on 4 vCPUs (AMD EPYC).", "Our DFT code, r²SCAN single point with band energies (12 atoms, 48 k-points, bands at 52 k-points): 9 s on 16 vCPUs (AMD EPYC).", "Our DFT code, r²SCAN single point with band energies, 2 runs (12 atoms, 48 k-points, bands at 8 k-points): 10 to 19 s each on 4 vCPUs (AMD EPYC).", "Our DFT code, HSE06 single point with band energies (12 atoms, 48 k-points, bands at 2 k-points): 3.4 min on 16 vCPUs (AMD EPYC).", "Our DFT code, r²SCAN single point with band energies (12 atoms, 81 k-points, bands at 4 k-points): 12 s on 4 vCPUs (AMD EPYC).", "Our DFT code, r²SCAN DFPT Γ-point phonons, permittivity and Born charges with their ground state (12 atoms, 81 k-points, further k-points of its own for the field's response): 57 s on 16 vCPUs (AMD EPYC).", "pydefect, finite-size charge corrections, 18 runs: 2 to 5 s each on 4 vCPUs, summing to 54 s.", "Its runs, timed or not, include those on the perfect crystal, and the semilocal search for the defect's structures."]}}